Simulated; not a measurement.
{"material": "4 layers of InSe, stacked as AbbA BccB CaaC AbbA, with added electrons or holes", "series": ["4 layers of InSe, stacked as AbbA BccB CaaC AbbA: the density of added electrons changes"], "method": "Plane-wave PAW DFT in VASP, for free-standing layers, in r²SCAN+rVV10, rev-vdW-DF2, rev-vdW-DF2 with spin–orbit coupling and LDA at 380 eV and 24×24 k-points. Each method's structures were relaxed with no field or carriers, and their atoms are held, so only the electrons respond. Electrons are added, or for a negative density taken away, with Fermi–Dirac fillings at 300 K and a truncated Coulomb interaction. So their field is the same on both sides, as between two distant, equal gates. A point is null where that field would pull the electrons out into the vacuum. Energies are the electrons' free energies. There is no magnetism, and spin–orbit coupling only where it's named, though it can decide which valleys the carriers fill. VASP's BRMIX warning comes at the first mixing, since the runs start from neutral atoms. At +0.3×10¹³ electrons/cm² the carriers can fill light pockets, so all but the energies are from 42×42 k-points. Each layer's type of structure is assumed, and it may never have been made in that form. The FFT grids are set by hand, so that compared runs share them, and VASP warns wherever one is under its accurate size.", "definitions": "A stacking's letters are its planes' sites from the bottom, with capitals for the anions and a space between layers. The potential's step is the electrostatic potential in the vacuum above less that below, and so is positive where the dipole points up. With carriers, each side's sloping potential is carried on to the plane midway between the outermost atoms. Each list runs over the stated points.", "known_errors": ["Against measurements, r²SCAN+rVV10's mean absolute error, as a share of their mean, is 38% for the steps of MoS₂'s and WSe₂'s bilayers with up to 5×10¹² carriers/cm² (Deb et al., arXiv:2206.12215; 9 values, mostly too high; 82% in changes between like cases, with 8 of 13 the right way; mark missed). The marks are our own, and were set beforehand. In rev-vdW-DF2 with spin–orbit coupling the error is 52%, with 13 of those changes the right way. Those devices had one gate, where this calculation has two, and their authors warn that the probe underestimates the step under a gate.", "With the atoms held, the lattice's own response is missing."], "added_electrons_1e13_per_cm2": [-3, -1, -0.3, 0, 0.3, 1, 3], "stack": {"potential's_step_mV": {"r²SCAN+rVV10": [-6.7, -4.3, -2.9, -2.1, -5.2, -10.4, -15.3], "rev-vdW-DF2": [-19.1, -20.8, -21.7, -22.2, -25.4, -30.5, -34.9], "rev-vdW-DF2 with spin–orbit coupling": [-18.8, -20.9, -22.2, -22.8, -25.9, -30.5, -34.1], "LDA": [-29.1, -33.1, -35.1, -36.0, -39.1, -43.8, -46.8]}, "carriers'_share_on_each_layer_from_the_bottom": {"r²SCAN+rVV10": [[0.2, 0.3, 0.3, 0.2], [0.17, 0.34, 0.34, 0.16], [0.15, 0.35, 0.35, 0.15], null, [0.19, 0.29, 0.3, 0.21], [0.2, 0.28, 0.29, 0.22], [0.27, 0.22, 0.22, 0.28]], "rev-vdW-DF2": [[0.19, 0.3, 0.31, 0.2], [0.17, 0.33, 0.33, 0.17], [0.16, 0.34, 0.34, 0.16], null, [0.21, 0.26, 0.28, 0.25], [0.22, 0.27, 0.27, 0.24], [0.25, 0.24, 0.25, 0.26]], "rev-vdW-DF2 with spin–orbit coupling": [[0.2, 0.3, 0.3, 0.2], [0.17, 0.32, 0.33, 0.18], [0.16, 0.33, 0.34, 0.17], null, [0.21, 0.26, 0.28, 0.25], [0.22, 0.26, 0.27, 0.24], [0.25, 0.24, 0.25, 0.26]], "LDA": [[0.18, 0.31, 0.32, 0.19], [0.16, 0.33, 0.34, 0.17], [0.15, 0.34, 0.35, 0.16], null, [0.21, 0.26, 0.27, 0.25], [0.22, 0.26, 0.27, 0.24], [0.25, 0.25, 0.25, 0.26]]}, "Fermi_level_over_the_carriers'_band_edge_meV": {"r²SCAN+rVV10": [1.0, 42.0, 77.0, null, 39.0, 132.0, 339.0], "rev-vdW-DF2": [7.0, 45.0, 78.0, null, 47.0, 152.0, 404.0], "rev-vdW-DF2 with spin–orbit coupling": [1.0, 39.0, 74.0, null, 48.0, 154.0, 407.0], "LDA": [9.0, 45.0, 79.0, null, 50.0, 162.0, 429.0]}}, "r²SCAN+rVV10_structure_of_the_stack": {"cell_A": [[3.4685, -2.0026, 0.0], [3.4685, 2.0026, 0.0], [0.0, 0.0, 45.0]], "fractional_positions": {"Se": "0.0000 0.0000 0.1584; 0.0000 0.0000 0.2772; 0.3333 0.3333 0.3466; 0.3333 0.3333 0.4654; 0.6667 0.6667 0.5346; 0.6667 0.6667 0.6534; 0.0000 0.0000 0.7228; 0.0000 0.0000 0.8416", "In": "0.3333 0.3333 0.1868; 0.3333 0.3333 0.2488; 0.6667 0.6667 0.3750; 0.6667 0.6667 0.4369; 0.0000 0.0000 0.5630; 0.0000 0.0000 0.6250; 0.3333 0.3333 0.7512; 0.3333 0.3333 0.8132"}}, "run_times": ["r²SCAN+rVV10 relaxation in VASP, 2 runs (4 atoms): 139 to 314 s each on 8 vCPUs (AMD EPYC, Intel Xeon).", "r²SCAN+rVV10 relaxation in VASP (16 atoms): 2,107 s on 16 vCPUs (AMD EPYC).", "r²SCAN+rVV10 single point with carriers in VASP, 8 runs (16 atoms): 816 to 3,146 s each on 32 vCPUs (AMD EPYC, Intel Xeon).", "rev-vdW-DF2 relaxation in VASP (4 atoms): 170 s on 8 vCPUs (AMD EPYC).", "rev-vdW-DF2 relaxation in VASP (16 atoms): 432 s on 16 vCPUs (Intel Xeon).", "rev-vdW-DF2 single point with carriers in VASP, 8 runs (16 atoms): 290 to 731 s each on 32 vCPUs (AMD EPYC, Intel Xeon).", "rev-vdW-DF2 single point with carriers and spin–orbit coupling in VASP, 8 runs (16 atoms): 3,994 to 10,030 s each on 32 vCPUs (AMD EPYC).", "LDA relaxation in VASP (4 atoms): 49 s on 8 vCPUs (AMD EPYC).", "LDA relaxation in VASP (16 atoms): 840 s on 16 vCPUs (AMD EPYC).", "LDA single point with carriers in VASP, 8 runs (16 atoms): 312 to 1,118 s each on 32 vCPUs (AMD EPYC, Intel Xeon)."]}